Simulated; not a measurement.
{"formula": "ZnCr2O4", "space_group": "Fd-3m", "property": "a magnetic insulator's quasiparticle gap, and each spin's band edges", "method": {"name": "spin-polarised G₀W₀, starting from the crystal as relaxed in r²SCAN+U (U = 1 eV on Cr)", "program": "VASP 6.6.1", "settings": {"start": "HSE06"}, "as_run": ["G₀W₀ from HSE06, by VASP, on its structure and magnetic order from r²SCAN+U, with the screening's full dependence on frequency and without spin–orbit coupling or phonons. The d orbitals of Cr are filled as in the ground state, but neither HSE06 nor G₀W₀ has a U.", "The shifts are those of like states in PBEsol+U, at the edges' k-points and others near them in energy. They are found in a fixed potential, so any reordering of the d orbitals is left out."], "by_quantity": ["band gap, least direct gap: G₀W₀ from HSE06", "band gap: G₀W₀ from HSE06 with spin–orbit coupling"], "spin_orbit_shift_from": {"band gap": "PBEsol+U"}, "in_general": "One step of many-body perturbation theory corrects each spin's band edges, in the ground state's magnetic order. Multiplets and phonons are left out, as is spin–orbit coupling unless named. Against 15 magnets' measured, mostly optical gaps, G₀W₀ from r²SCAN missed by 0.35 eV on average. From HSE06 it was near for Mn²⁺, and otherwise 0.8–1.8 eV too wide. In one more, nearly gapless in r²SCAN, both were far too narrow. VASP calculates every self-energy. Our own scripts extrapolate its results in mesh and basis, carry the basis's effect from state to state by a fit, interpolate between k-points, and add spin–orbit shifts from r²SCAN+U, or else PBEsol+U.", "caveats": ["In tests on several magnets, a second GW code with other pseudopotentials gave gaps up to 0.6 eV wider or narrower, which the stated numerical error doesn't cover."]}, "notes": ["G₀W₀ from HSE06, by VASP, on its structure and magnetic order from r²SCAN+U, with the screening's full dependence on frequency and without spin–orbit coupling or phonons. The d orbitals of Cr are filled as in the ground state, but neither HSE06 nor G₀W₀ has a U."], "caution": "Some of these results are doubtful; see the notes after them.", "structure": {"origin_choice": 2, "cell": {"a": 8.33}, "sites": [["Zn", "8a", 0.125, 0.125, 0.125], ["Cr", "16d", 0.5, 0.5, 0.5], ["O", "32e", 0.2611, 0.2611, 0.2611]], "relaxed_in": "r²SCAN+U (U = 1 eV on Cr)", "starting_structure": "a measured one from the Crystallography Open Database"}, "values": {"band_gap_by_G₀W₀_from_HSE06_in_eV": 5.24, "least_direct_gap_within_one_spin_by_G₀W₀_from_HSE06_in_eV": 5.24, "splitting_of_the_conduction_edge_between_the_spins_by_G₀W₀_from_HSE06_in_eV": 0, "splitting_of_the_valence_edge_between_the_spins_by_G₀W₀_from_HSE06_in_eV": 0, "edges_in_opposite_spins_by_G₀W₀_from_HSE06": false, "band_gap_of_the_HSE06_run_from_which_G₀W₀_starts_in_eV": 4.59, "margin_from_the_conduction_edge_up_to_the_lowest_empty_d_level_by_G₀W₀_from_HSE06_in_eV": 0, "band_gap_by_G₀W₀_from_HSE06_with_spin–orbit_coupling_in_eV": 5.23, "splitting_of_the_conduction_edge_between_the_spins_by_G₀W₀_from_HSE06_with_spin–orbit_coupling_in_eV": 0, "margin_from_the_conduction_edge_up_to_the_lowest_empty_d_level_by_G₀W₀_from_HSE06_with_spin–orbit_coupling_in_eV": 0}, "notes_on_the_results": {"notes": ["Band gap by G₀W₀: 5.24 eV, direct. That is in the zone of the magnetic cell, which is twice as large as the crystal's primitive cell and folds its bands.", "By their charge within the atoms' spheres, the states at the top are 62% Cr d and 28% O p, and those at the bottom 61% Cr d. In these runs HSE06's own gap is 4.59 eV. The electrons' permittivity ε∞, in the RPA on HSE06's orbitals, is 3.9 on the finest mesh. The quasiparticles' weights Z are 0.76 at the top and 0.79 at the bottom.", "Convergence: meshes of 2 and 8 k-points, with the screening and the empty bands cut off at 100 eV, put the two edge states 5.26 eV apart. Extrapolating the mesh changes that by 0.00 eV, and extrapolating the basis by −0.03 eV. These steps are numerical, and only their sum is G₀W₀'s gap. The basis's effect was found by G₀W₀ from r²SCAN+U on a coarse mesh, in the chemical cell with parallel spins, with cutoffs of up to 380 eV, and carried to these states by a fit on their orbitals. The gap's numerical error is about ±0.17 eV, mostly from the basis.", "With spin–orbit coupling and the spins along c, the gap is 5.23 eV. The shifts are those of like states in PBEsol+U, at the edges' k-points and others near them in energy. They are found in a fixed potential, so any reordering of the d orbitals is left out. Self-consistent r²SCAN+U was tried first, but didn't finish, or didn't reach this state or find its like levels."], "on_the_method": {"caveats": ["Its least direct gap is in the zone of its magnetic cell, which is larger than the crystal's primitive cell and folds its bands, so an indirect gap can appear direct.", "The gap's numerical error is about ±0.17 eV, mostly from the basis."], "uncertainty_of_the_calculation": {"band gap": "0.17 eV"}}}, "run_times": {"this_calculation": ["VASP, G₀W₀@HSE06 quasiparticle energies with ground states in r²SCAN+U and HSE06 (28 atoms, 2 k-points, 800 bands, 100 eV screening cutoff, spin-polarised): 34 min on 16 vCPUs (AMD EPYC).", "VASP, G₀W₀@HSE06 quasiparticle energies with ground states in r²SCAN+U and HSE06 (28 atoms, 2×2×2 k-mesh, 800 bands, 100 eV screening cutoff, spin-polarised): 2.2 h on 32 vCPUs (Intel Xeon).", "VASP, G₀W₀@r²SCAN+U quasiparticle energies with their ground state (14 atoms, 4 k-points, 400 bands, 100 eV screening cutoff, spin-polarised): 3.7 min on 16 vCPUs (AMD EPYC).", "VASP, G₀W₀@r²SCAN+U quasiparticle energies with their ground state, 2 runs (14 atoms, 4 k-points, spin-polarised): 11 min (1,440 bands, 260 eV screening cutoff) and 54 min (2,496 bands, 380 eV screening cutoff) on 32 vCPUs.", "VASP, r²SCAN+U band energies with and without spin–orbit coupling, including their ground state, with its SCF unconverged (28 atoms, 2 k-points, spin-polarised): 44 min on 16 vCPUs (AMD EPYC).", "VASP, PBEsol+U band energies with and without spin–orbit coupling, including ground states in r²SCAN+U and PBEsol+U (28 atoms, 2 k-points, spin-polarised): 16 min on 16 vCPUs (Intel Xeon).", "Together these used 132 vCPU-hours."]}}